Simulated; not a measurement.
{"property": "energy of a planar fault", "host": "SiC", "host_structure": "4H", "fault": "double Shockley stacking fault (6,2) on (0 0 0 1)", "series": ["The double Shockley stacking fault (6,2) on (0 0 0 1) in 4H crystals", "Planar faults in 4H-SiC"], "definition": "The energy is the excess over the perfect crystal, for each unit of the fault's area. The fault's numbers are Zhdanov's, counted towards the Si face. A negative energy means that the faulted crystal lies below the perfect one.", "method": "r²SCAN, with plane waves and PAW, in a periodic cell of 40 atoms with no vacuum, and one fault in its 50 Å. The stacking defines the structure, so none was searched for. The atoms and the cell relaxed along the normal, keeping the threefold symmetry. The plane waves faded out smoothly about a cutoff of 390 eV, with Gaussian smearing of 0.01 eV, and energies are taken to zero width. It was relaxed on 9×9×1 k-points, and its energy is on 15×15×1. The DFT code's search for lower electronic states ran on each final structure, and included magnetic ones. HSE06, PBEsol and LDA repeated it as single points on r²SCAN's structures, at 390, 390 and 390 eV. The structures were scaled by 1.000 for PBEsol and 0.994 for LDA, which brings the pure host to that functional's own volume. HSE06 took the coarser mesh, and its energies add r²SCAN's change from that to the finer one. TASK gave band edges alone. There is no spin–orbit coupling, and no vibration or temperature. Neighbours are listed out to 2.30 Å, or to 1.22 times the nearest one's distance if that is more.", "known_errors": "Against measured intrinsic, I2 and single Shockley faults in 20 semiconductors, the median error was 10% (6 mJ/m²) in r²SCAN, 11% in HSE06, 18% in PBEsol and 29% in LDA. r²SCAN missed by a factor of 1.7 to 4.6 in ZnO, where it was low, and in GaN, InN, BeO, ZnS and ZnSe, where it was high. Other stackings' energies weren't checked. Cells half as long again moved 14 faults' energies by 1.2 mJ/m² (0.5%) on average, and at most by 9 (2.5%).", "fault_energy_mJ_per_m2": {"r2SCAN": -0.1, "HSE06": 10.0, "PBEsol": 20.0, "LDA": 18.6}, "agreement": "A method is within 2 of zero, so the sign is unsure. They span 20.1, or 165% of their mean size.", "beyond_DFT": {"about": "The random-phase approximation on r²SCAN's orbitals, in the DFT code, for unrelaxed and evenly spaced layers in a cell of 16 atoms, on 11×11×2 k-points, at 570 eV with screening to 300. The estimate adds its difference from r²SCAN there to r²SCAN's relaxed energy. On 19 measured faults such estimates had a median error of 16% (4 mJ/m²), against about 10% for r²SCAN.", "in_that_cell_mJ_per_m2": {"r2SCAN": -1.6, "RPA": -12.2}, "RPA_estimate_mJ_per_m2": -10.7}, "band_edges": {"about": "These are one-electron levels of the repeated cell, with no exciton. Each shift is from the perfect crystal's edge, aligned by the atoms' potentials midway between faults, and a narrowing over the gap means that the bands overlap. r²SCAN looked for the edges at the crystal's valleys and along lines of the plane's zone, and the other functionals took its best k-points, which are in the cell's first two reciprocal vectors. A share is a level's within 10 Å of a fault's middle, where 40% of the atoms lie. A level that the fault binds weakly or repels depends on the faults' spacing, and on the field that their steps of potential leave between them. A shift away from the gap comes from the repetition, and a lone fault has none. Against 12 measured falls of an exciton's energy at stacking faults, HSE06's narrowing had a median error of 23% (0.03 eV). It was within 15% for six of seven faults in 4H-SiC and 78% too large for the (4,1) fault, and 31 to 52% too small in GaN, ZnO and GaAs. Other boundaries' levels weren't checked. Cells half as long again moved five narrowings by 0.02 eV (14%) on average, and more than doubled 3C-SiC's, which is polar.", "HSE06": {"perfect_gap_eV": 3.139, "narrowing_eV": 0.7, "last_filled_level": {"shift_eV": 0.038, "share_near_a_fault": 0.43, "k_in_the_plane": [0.0, 0.0]}, "first_empty_level": {"shift_eV": -0.661, "share_near_a_fault": 0.98, "k_in_the_plane": [0.5, 0.0]}}, "r2SCAN": {"perfect_gap_eV": 2.607, "narrowing_eV": 0.673, "last_filled_level": {"shift_eV": 0.04, "share_near_a_fault": 0.44, "k_in_the_plane": [0.0, 0.0]}, "first_empty_level": {"shift_eV": -0.633, "share_near_a_fault": 0.98, "k_in_the_plane": [0.5, 0.0]}}, "TASK": {"perfect_gap_eV": 2.961, "narrowing_eV": 0.742, "last_filled_level": {"shift_eV": 0.049, "share_near_a_fault": 0.47, "k_in_the_plane": [0.0, 0.0]}, "first_empty_level": {"shift_eV": -0.694, "share_near_a_fault": 0.98, "k_in_the_plane": [0.5, 0.0]}}, "agreement_on_the_narrowing": "The methods agree on the sign. They span 0.069, or 10% of their mean size."}, "rise_in_an_electron's_potential_energy_across_the_fault_towards_the_cation_face_eV": {"r2SCAN": -0.258, "HSE06": -0.26, "PBEsol": -0.25, "LDA": -0.251}, "at_the_fault_r2SCAN": {"energy_for_each_cell_of_the_plane_meV": -0.1, "area_of_that_cell_ang2": 8.2, "on_the_coarser_mesh_mJ_per_m2": -0.1, "expansion_along_the_normal_ang": -0.015, "layers_by_cubic_or_hexagonal_stacking": "chchchchccccchchchch", "nearest_inequivalent_atoms": [{"element": "C", "height_ang": -4.09, "stacking": "cubic", "neighbours_ang": "4 Si at 1.885", "bader_charge_e": -2.89}, {"element": "Si", "height_ang": -3.46, "stacking": "cubic", "neighbours_ang": "3 C at 1.884, 1 C at 1.889", "bader_charge_e": 2.89}, {"element": "C", "height_ang": -1.57, "stacking": "cubic", "neighbours_ang": "3 Si at 1.884, 1 Si at 1.889", "bader_charge_e": -2.89}, {"element": "Si", "height_ang": -0.95, "stacking": "cubic", "neighbours_ang": "3 C at 1.884, 1 C at 1.889", "bader_charge_e": 2.89}, {"element": "C", "height_ang": 0.94, "stacking": "cubic", "neighbours_ang": "3 Si at 1.884, 1 Si at 1.889", "bader_charge_e": -2.89}, {"element": "Si", "height_ang": 1.57, "stacking": "cubic", "neighbours_ang": "3 C at 1.884, 1 C at 1.889", "bader_charge_e": 2.89}, {"element": "C", "height_ang": 3.46, "stacking": "cubic", "neighbours_ang": "3 Si at 1.884, 1 Si at 1.889", "bader_charge_e": -2.89}, {"element": "Si", "height_ang": 4.08, "stacking": "cubic", "neighbours_ang": "4 C at 1.885", "bader_charge_e": 2.89}]}, "perfect_crystal_r2SCAN": {"space_group": "P6_3mc (186)", "unstrained_cell_to_which_the_indices_refer": {"a_ang": 3.078, "b_ang": 3.078, "c_ang": 10.076, "alpha": 90.0, "beta": 90.0, "gamma": 120.0}, "bulk_modulus_at_fixed_shape_and_sites_GPa": 227, "unstrained_gap_eV": 2.61, "atoms": [{"element": "C", "neighbours_ang": "3 Si at 1.883, 1 Si at 1.895", "bader_charge_e": -2.89}, {"element": "Si", "neighbours_ang": "3 C at 1.883, 1 C at 1.889", "bader_charge_e": 2.9}, {"element": "C", "neighbours_ang": "4 Si at 1.887", "bader_charge_e": -2.89}, {"element": "Si", "neighbours_ang": "3 C at 1.886, 1 C at 1.895", "bader_charge_e": 2.89}]}, "structure_r2SCAN": {"space_group": "R3m (160)", "cell_ang": [[3.078, 0.0, 0.0], [1.539, 2.665, 0.0], [-1.539, 0.888, 50.368]], "atoms_ang": ["Si 0.000 0.000 0.007", "C 1.539 2.665 1.895", "Si 1.539 0.888 2.527", "C 1.539 0.888 4.421", "Si 1.539 2.665 5.045", "C 1.539 2.665 6.933", "Si 3.078 1.777 7.565", "C 3.078 1.777 9.459", "Si 1.539 2.665 10.084", "C 1.539 2.665 11.972", "Si 1.539 0.888 12.603", "C 1.539 0.888 14.497", "Si 1.539 2.665 15.122", "C 1.539 2.665 17.010", "Si 3.078 1.777 17.641", "C 3.078 1.777 19.536", "Si 1.539 2.665 20.160", "C 1.539 2.665 22.049", "Si 1.539 0.888 22.676", "C 1.539 0.888 24.565", "Si 0.000 1.777 25.191", "C 0.000 1.777 27.080", "Si 1.539 2.665 27.707", "C 1.539 2.665 29.596", "Si 1.539 0.888 30.222", "C 1.539 0.888 32.111", "Si 0.000 1.777 32.742", "C 0.000 1.777 34.636", "Si 1.539 0.888 35.261", "C 1.539 0.888 37.148", "Si 1.539 2.665 37.780", "C 1.539 2.665 39.674", "Si 1.539 0.888 40.299", "C 1.539 0.888 42.187", "Si 0.000 1.777 42.818", "C 0.000 1.777 44.713", "Si 1.539 0.888 45.337", "C 1.539 0.888 47.225", "Si 1.539 2.665 47.857", "C 1.539 2.665 49.751"]}, "run_times": ["r²SCAN relaxation of the perfect crystal, in the DFT code (8 atoms): 12 s on 8 vCPUs (AMD EPYC).", "r²SCAN relaxation of a fault, with single points of it and of the perfect crystal, in the DFT code (40 atoms): 87 s on 16 vCPUs (AMD EPYC).", "HSE06 single points on r²SCAN's structures, in the DFT code (40 atoms): 49 s on one H200.", "PBEsol search for the perfect crystal's volume, in the DFT code (8 atoms): 4 s on 8 vCPUs (AMD EPYC).", "PBEsol single points on r²SCAN's structures, in the DFT code (40 atoms): 36 s on 16 vCPUs (AMD EPYC).", "LDA search for the perfect crystal's volume, in the DFT code (8 atoms): 5 s on 8 vCPUs (AMD EPYC).", "LDA single points on r²SCAN's structures, in the DFT code (40 atoms): 34 s on 16 vCPUs (AMD EPYC).", "TASK single points on r²SCAN's structures, in the DFT code (40 atoms): 80 s on 16 vCPUs (AMD EPYC).", "r²SCAN single points with the RPA's energy, on short unrelaxed cells, in the DFT code (16 atoms): 37 s on one H200."]}